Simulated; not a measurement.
{"formula": "Sr2GaSbSe5", "space_group": "Cmc2_1", "property": "refractive index and optical absorption", "method": {"name": "r²SCAN+rVV10 by independent particles, moved to HSE06's gap, without excitons, local fields, phonons or spin–orbit coupling", "program": "dft", "known_error": "In our tests on 54 crystals with direct gaps over 1.2 eV, it missed the refractive index measured below the gap by 3% on average, while Abbe numbers were about a quarter too high, and absorption near the edge was often only half the measured."}, "notes": ["If p, d or f levels of Sb form a band edge, spin–orbit coupling mixes them, which can brighten a weak or forbidden transition, though not one that parity forbids, and can shrink the spread between polarisations.", "The onsets share the error of HSE06's gap. In our tests on 150 semiconductors to which it gave 1 to 4 eV, HSE06 missed the measured gap by 0.3 eV on average, and was up to about 1 eV too narrow in ionic ones.", "The remaining notes are on the crystal's structure and ground state.", "Without spin–orbit coupling, a narrow gap in r²SCAN+rVV10 of a compound of Sb, Te, Hg or Tl can be too wide as well as too narrow."], "caution": "Some of these results are doubtful; see the notes after them.", "structure": {"cell": {"a": 4.092, "b": 18.335, "c": 12.836}, "sites": [["Sr", "4a", 0, 0.1137, 0], ["Sr", "4a", 0, 0.1254, 0.3597], ["Ga", "4a", 0, 0.4445, 0.2582], ["Sb", "4a", 0, 0.2075, 0.655], ["Se", "4a", 0, 0.0323, 0.6548], ["Se", "4a", 0, 0.2863, 0.0054], ["Se", "4a", 0, 0.3176, 0.3183], ["Se", "4a", 0, 0.3506, 0.6782], ["Se", "4a", 0, 0.4943, 0.9204]], "relaxed_in": "r²SCAN+rVV10", "starting_structure": "a calculated one from the Alexandria database"}, "values": {"refractive_index_at_long_wavelengths": 2.85, "electronic_permittivity": 8.14, "refractive_index_at_589_nm": 3.34, "refractive_index_at_589_nm_by_polarisation": {"along a": 3.46, "along b": 3.14, "along c": 3.42}, "birefringence_at_long_wavelengths": 0.162, "birefringence_at_589_nm": 0.32, "abbe_number": null, "onset_of_direct_absorption_at_1_per_μm_eV": 1.99, "onset_above_band_gap_eV": 0.65, "onset_of_direct_absorption_at_10_per_μm_eV": 2.68, "direct_absorption_at_589_nm_per_μm": 1.6, "efficiency_of_an_ideal_solar_cell_0.5_μm_thick_by_direct_absorption_percent": 14.9}, "ground_state": {"method": "r²SCAN+rVV10", "program": "dft", "energy_above_hull_meV_per_atom": 9, "magnetic_order": "none"}, "notes_on_the_results": {"notes": ["Every transition is moved up by 0.41 eV, which makes the least direct gap 1.81 eV, as in HSE06. The band gap in HSE06 is 1.34 eV, and without phonons nothing is absorbed between the two.", "The transition across r²SCAN+rVV10's least direct gap, at Γ, is weak: its Kane energy 2|p|²/m is 0.87 eV, as a mean over polarisations (0.00 along a, 2.6 along b and 0.00 along c). The first transition at that point whose mean Kane energy is 1 eV or more lies 0.30 eV higher.", "Some polarisation reaches 1 per μm at 1.84 eV, and at 2.21 eV all of them do, a spread of 0.37 eV. By axis, it is first reached at 2.21 eV along a, 1.84 eV along b and 2.10 eV along c.", "Up to 9 eV, the mean ε₂, smoothed by 0.1 eV, has a peak of 12 at 4.4 eV.", "Light of 589 nm lies above the direct gap, so the index there is the real part of a complex one, which we haven't tested and which can change fast with the wavelength. The mean index rises by 0.3530 from 656 to 486 nm, for an Abbe number of 6.6, which doesn't count, since the crystal absorbs at or near those wavelengths.", "Sunlight (AM1.5G) offers 35.0 mA/cm² above the band gap of 1.34 eV, of which a film 500 nm thick on a mirror, with no reflection at its front, absorbs 15.9 by direct transitions. With only the radiative loss of a perfect absorber with that gap, a film's efficiency would be 14.9%. With so indirect a gap a real film also absorbs with a phonon's help, as silicon does, and could be far more efficient."]}, "run_times": {"this_property": ["HSE06 single point with band energies (18 atoms, 60 k-points, bands at 3 k-points): 70 s on 32 vCPUs (AMD EPYC).", "r²SCAN+rVV10 single point with independent-particle optics (18 atoms, 80 k-points, 235 bands, k·p interpolation between the k-points): 75 s on 16 vCPUs (AMD EPYC).", "r²SCAN+rVV10 single point with independent-particle optics (18 atoms, 80 k-points, 1 k-point for the optics, 48 empty bands): 47 s on 16 vCPUs (AMD EPYC).", "Together these used 70 vCPU-minutes."]}}